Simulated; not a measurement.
{"material": "CuPd(110) on PdCoO₂(01−11) (delafossite structure)", "family": "metal films on metallic oxides", "design": {"metal": "CuPd(110)", "substrate": "PdCoO2(01-11)"}, "interface": "CuPd(110) on PdCoO₂(01−11) (delafossite structure)", "metal_structure": "caesium chloride", "model": "A clean film on a clean face, at 0 K. It is strained to a common cell with at least six of its atoms to a layer, and never to a smaller one or a multiple of that, even where the two lattices match, so it usually meets the face at many different sites. The work of adhesion is the work to part them, or twice the metal's surface energy if that is less. The contact angle follows from it by the Young–Dupré equation.", "method": "r²SCAN+rVV10 with PAW at 450 eV, in the DFT code. The learned potential PET-MAD searched for the face's reconstruction and the film's placing, and DFT relaxed the lowest that it found, with the ceramic's lower half held and the film's outer layers rigid. There is no dipole correction. Each material's crystal and surface energy, and an insulator's band edges, were calculated once beforehand, and aren't among this design's timed runs.", "check_against_measurements": {"summary": "No measurement of wetting was found for these crystals, so the values are unchecked. On insulating oxides and halides, the same method's changes were 0.73 J/m² off, against 0.84 for predicting none.", "properties": {}}, "warnings": ["To fit the cell, the film is strained by over 7% in one direction, far more than a thick film would hold. The work to part is that strained film's, while the metal's surface energy, which sets the contact angle and caps the work of adhesion, is the unstrained one.", "The film is perfectly ordered, and none of its elements is let gather at a face. Its contact angle is only formal."], "caution": "Some of these results are doubtful; see the notes after them.", "work_of_adhesion_J_per_m2": 2.25, "work_to_part_J_per_m2": 2.25, "work_to_part_before_sides_relax_J_per_m2": 2.68, "work_to_part_by_PET_MAD_J_per_m2": 2.01, "given_back_as_sides_relax_J_per_m2": {"film": 0.23, "ceramic": 0.19}, "contact_angle_degrees": 81, "metal_surface_energy_J_per_m2": 1.95, "ceramic_surface_energy_mean_of_both_faces_J_per_m2": 2.19, "first_layer_above_highest_ceramic_atom_angstrom": 1.44, "first_layer_to_nearest_ceramic_atom": {"Cu–Co": {"least_angstrom": 2.7, "mean_angstrom": 3.21, "film_atoms": 8, "film_atoms_near_the_least": 4, "near_means_within_angstrom": 0.35}, "Cu–O": {"least_angstrom": 1.87, "mean_angstrom": 2.46, "film_atoms": 8, "film_atoms_near_the_least": 4, "near_means_within_angstrom": 0.35}, "Cu–Pd": {"least_angstrom": 2.54, "mean_angstrom": 2.94, "film_atoms": 8, "film_atoms_near_the_least": 3, "near_means_within_angstrom": 0.35}, "Pd–Co": {"least_angstrom": 2.6, "mean_angstrom": 3.24, "film_atoms": 8, "film_atoms_near_the_least": 4, "near_means_within_angstrom": 0.35}, "Pd–O": {"least_angstrom": 1.99, "mean_angstrom": 2.53, "film_atoms": 8, "film_atoms_near_the_least": 4, "near_means_within_angstrom": 0.35}, "Pd–Pd": {"least_angstrom": 2.6, "mean_angstrom": 2.99, "film_atoms": 8, "film_atoms_near_the_least": 4, "near_means_within_angstrom": 0.35}}, "in_the_top_angstrom_of_a_cell_of_the_bare_face": "3 O, 1 Pd and 1 Co", "area_angstrom2": 100.7, "film_principal_strains": [0.0964, -0.0775], "angle_as_laid_between_film_shortest_in_plane_bond_and_face_shortest_repeat_degrees": 0.0, "k_mesh": [5, 2, 1], "crystals": ["PdCoO₂ is indexed in R-3m, with a = 2.814 Å, c = 17.721 Å, as DFT relaxed it. It started from the Materials Project's entry mp-18919, which PET-MAD relaxed first.", "CuPd is indexed in Pm-3m, with a = 2.966 Å, as DFT relaxed it. It started from the Crystallography Open Database's entry 9008813, which PET-MAD relaxed first."], "structure_relaxed_by_PET_MAD": {"cell_angstrom": [[0.441, -5.61, 0.0], [17.722, 2.805, 0.0], [0.0, 0.0, 27.91]], "elements": ["Co", "Co", "O", "O", "Pd", "Pd", "O", "O", "Co", "Co", "O", "O", "Pd", "Pd", "O", "O", "Co", "Co", "O", "O", "Pd", "Pd", "O", "O", "Co", "Co", "O", "O", "Pd", "Pd", "O", "O", "Co", "Co", "O", "O", "Pd", "Pd", "O", "O", "Co", "Co", "O", "O", "Pd", "Pd", "O", "O", "Co", "Co", "O", "O", "Pd", "Pd", "O", "O", "Co", "Co", "O", "O", "Pd", "Pd", "O", "O", "Co", "Co", "O", "O", "Pd", "Pd", "O", "O", "Co", "Co", "O", "O", "Pd", "Pd", "O", "O", "Co", "Co", "O", "O", "Pd", "Pd", "O", "O", "Pd", "Pd", "Pd", "Pd", "Pd", "Pd", "Pd", "Pd", "Cu", "Cu", "Cu", "Cu", "Cu", "Cu", "Cu", "Cu", "Pd", "Pd", "Pd", "Pd", "Pd", "Pd", "Pd", "Pd", "Cu", "Cu", "Cu", "Cu", "Cu", "Cu", "Cu", "Cu", "Pd", "Pd", "Pd", "Pd", "Pd", "Pd", "Pd", "Pd", "Cu", "Cu", "Cu", "Cu", "Cu", "Cu", "Cu", "Cu", "Pd", "Pd", "Pd", "Pd", "Pd", "Pd", "Pd", "Pd", "Cu", "Cu", "Cu", "Cu", "Cu", "Cu", "Cu", "Cu"], "positions_angstrom": [[10.095, -3.438, 6.408], [9.874, -0.633, 6.408], [14.155, 1.113, 6.125], [14.376, -1.692, 6.125], [12.182, 0.959, 6.102], [12.403, -1.846, 6.102], [10.279, 0.81, 5.5], [10.499, -1.995, 5.5], [15.427, -3.02, 6.813], [15.206, -0.215, 6.813], [2.64, -4.026, 6.949], [2.419, -1.221, 6.949], [0.71, -4.178, 7.269], [0.489, -1.373, 7.269], [16.212, 1.275, 7.46], [16.433, -1.53, 7.46], [3.272, 0.257, 7.627], [3.492, -2.548, 7.627], [8.735, -3.546, 7.639], [8.515, -0.741, 7.639], [6.742, -3.703, 8.017], [6.521, -0.898, 8.017], [4.74, -3.861, 8.253], [4.52, -1.056, 8.253], [9.407, 0.741, 8.374], [9.628, -2.064, 8.374], [14.743, -3.074, 8.519], [14.523, -0.269, 8.519], [12.751, -3.23, 8.736], [12.531, -0.425, 8.736], [10.791, -3.384, 9.066], [10.571, -0.579, 9.066], [15.473, 1.217, 9.197], [15.693, -1.588, 9.197], [2.63, 0.207, 9.355], [2.851, -2.598, 9.355], [0.662, 0.052, 9.616], [0.883, -2.753, 9.616], [16.857, -2.908, 9.886], [16.636, -0.103, 9.886], [4.02, -3.917, 10.017], [3.799, -1.112, 10.017], [8.685, 0.683, 10.148], [8.906, -2.122, 10.148], [6.709, 0.528, 10.453], [6.929, -2.279, 10.448], [4.741, 0.374, 10.732], [4.96, -2.433, 10.733], [10.064, -3.447, 10.831], [9.841, -0.642, 10.834], [14.697, 1.168, 10.918], [14.919, -1.638, 10.918], [12.732, 1.001, 11.221], [12.954, -1.805, 11.22], [10.772, 0.837, 11.534], [10.995, -1.963, 11.537], [16.076, -2.954, 11.59], [15.855, -0.149, 11.588], [3.323, -3.97, 11.782], [3.1, -1.166, 11.781], [1.32, -4.119, 11.935], [1.096, -1.315, 11.942], [16.806, 1.335, 12.224], [17.03, -1.462, 12.222], [4.051, 0.321, 12.548], [4.266, -2.486, 12.558], [9.344, -3.522, 12.574], [9.118, -0.712, 12.585], [7.396, -3.668, 12.871], [7.158, -0.857, 12.858], [5.456, -3.801, 13.227], [5.226, -1.004, 13.191], [10.051, 0.771, 13.299], [10.249, -2.043, 13.298], [15.308, -2.996, 13.342], [15.088, -0.192, 13.339], [13.354, -3.199, 13.725], [13.122, -0.409, 13.684], [11.361, -3.362, 13.987], [11.128, -0.572, 14.035], [16.073, 1.301, 13.954], [16.288, -1.499, 13.958], [3.175, 0.25, 14.119], [3.413, -2.546, 14.163], [1.273, 0.142, 14.202], [1.5, -2.708, 14.203], [17.478, -2.819, 14.415], [17.254, -0.016, 14.505], [12.86, -5.026, 16.167], [14.766, -1.003, 16.051], [17.176, -2.582, 16.391], [19.666, -4.109, 16.402], [21.843, -2.425, 16.055], [24.025, -3.762, 15.352], [26.379, -5.086, 15.316], [28.209, -0.8, 15.928], [12.596, -2.172, 16.088], [14.934, -3.696, 16.069], [17.37, -5.283, 16.336], [19.499, -1.211, 16.365], [22.052, -5.329, 15.989], [23.78, -0.97, 15.203], [26.126, -2.24, 15.329], [28.396, -3.513, 15.8], [10.992, -1.815, 18.124], [13.39, -3.335, 18.233], [15.817, -4.885, 18.231], [17.906, -0.9, 18.326], [20.384, -2.506, 18.344], [22.747, -3.948, 18.128], [24.579, -2.056, 17.484], [26.831, -3.337, 17.815], [13.643, -6.224, 18.217], [15.594, -2.08, 18.242], [18.116, -3.774, 18.334], [20.228, 0.239, 18.271], [22.463, -0.952, 18.093], [24.901, -5.046, 17.537], [26.629, -0.562, 17.958], [11.155, -4.668, 18.184], [12.552, -5.046, 20.312], [14.491, -1.189, 20.312], [16.872, -2.942, 20.312], [19.253, -4.695, 20.312], [21.192, -0.838, 20.312], [23.573, -2.592, 20.312], [25.954, -4.345, 20.312], [27.894, -0.488, 20.312], [12.331, -2.241, 20.312], [14.712, -3.994, 20.312], [17.093, -5.747, 20.312], [19.032, -1.89, 20.312], [21.413, -3.643, 20.312], [23.353, 0.214, 20.312], [25.733, -1.54, 20.312], [28.114, -3.293, 20.312], [11.141, -1.364, 22.41], [13.522, -3.117, 22.41], [15.902, -4.871, 22.41], [17.842, -1.014, 22.41], [20.223, -2.767, 22.41], [22.604, -4.52, 22.41], [24.543, -0.663, 22.41], [26.924, -2.416, 22.41], [13.742, -5.922, 22.41], [15.682, -2.066, 22.41], [18.062, -3.819, 22.41], [20.002, 0.038, 22.41], [22.383, -1.715, 22.41], [24.764, -3.468, 22.41], [26.703, 0.389, 22.41], [11.361, -4.169, 22.41]]}, "structure_relaxed_by_DFT": {"cell_angstrom": [[0.441, -5.61, 0.0], [17.722, 2.805, 0.0], [0.0, 0.0, 27.91]], "elements": ["Co", "Co", "O", "O", "Pd", "Pd", "O", "O", "Co", "Co", "O", "O", "Pd", "Pd", "O", "O", "Co", "Co", "O", "O", "Pd", "Pd", "O", "O", "Co", "Co", "O", "O", "Pd", "Pd", "O", "O", "Co", "Co", "O", "O", "Pd", "Pd", "O", "O", "Co", "Co", "O", "O", "Pd", "Pd", "O", "O", "Co", "Co", "O", "O", "Pd", "Pd", "O", "O", "Co", "Co", "O", "O", "Pd", "Pd", "O", "O", "Co", "Co", "O", "O", "Pd", "Pd", "O", "O", "Co", "Co", "O", "O", "Pd", "Pd", "O", "O", "Co", "Co", "O", "O", "Pd", "Pd", "O", "O", "Pd", "Pd", "Pd", "Pd", "Pd", "Pd", "Pd", "Pd", "Cu", "Cu", "Cu", "Cu", "Cu", "Cu", "Cu", "Cu", "Pd", "Pd", "Pd", "Pd", "Pd", "Pd", "Pd", "Pd", "Cu", "Cu", "Cu", "Cu", "Cu", "Cu", "Cu", "Cu", "Pd", "Pd", "Pd", "Pd", "Pd", "Pd", "Pd", "Pd", "Cu", "Cu", "Cu", "Cu", "Cu", "Cu", "Cu", "Cu", "Pd", "Pd", "Pd", "Pd", "Pd", "Pd", "Pd", "Pd", "Cu", "Cu", "Cu", "Cu", "Cu", "Cu", "Cu", "Cu"], "positions_angstrom": [[10.095, -3.438, 6.408], [9.874, -0.633, 6.408], [14.155, 1.113, 6.125], [14.376, -1.692, 6.125], [12.182, 0.959, 6.102], [12.403, -1.846, 6.102], [10.279, 0.81, 5.5], [10.499, -1.995, 5.5], [15.427, -3.02, 6.813], [15.206, -0.215, 6.813], [2.64, -4.026, 6.949], [2.419, -1.221, 6.949], [0.71, -4.178, 7.269], [0.489, -1.373, 7.269], [16.212, 1.275, 7.46], [16.433, -1.53, 7.46], [3.272, 0.257, 7.627], [3.492, -2.548, 7.627], [8.735, -3.546, 7.639], [8.515, -0.741, 7.639], [6.742, -3.703, 8.017], [6.521, -0.898, 8.017], [4.74, -3.861, 8.253], [4.52, -1.056, 8.253], [9.407, 0.741, 8.374], [9.628, -2.064, 8.374], [14.743, -3.074, 8.519], [14.523, -0.269, 8.519], [12.751, -3.23, 8.736], [12.531, -0.425, 8.736], [10.791, -3.384, 9.066], [10.571, -0.579, 9.066], [15.473, 1.217, 9.197], [15.693, -1.588, 9.197], [2.63, 0.207, 9.355], [2.851, -2.598, 9.355], [0.662, 0.052, 9.616], [0.883, -2.753, 9.616], [16.857, -2.908, 9.886], [16.636, -0.103, 9.886], [4.02, -3.917, 10.017], [3.799, -1.112, 10.017], [8.685, 0.683, 10.148], [8.906, -2.122, 10.148], [6.714, 0.528, 10.431], [6.934, -2.278, 10.428], [4.753, 0.374, 10.718], [4.971, -2.432, 10.72], [10.062, -3.448, 10.827], [9.839, -0.643, 10.832], [14.683, 1.163, 10.91], [14.905, -1.642, 10.909], [12.719, 0.999, 11.204], [12.94, -1.809, 11.202], [10.766, 0.836, 11.528], [10.988, -1.965, 11.529], [16.064, -2.959, 11.574], [15.843, -0.154, 11.574], [3.316, -3.973, 11.773], [3.094, -1.168, 11.77], [1.312, -4.124, 11.912], [1.09, -1.318, 11.922], [16.8, 1.332, 12.199], [17.026, -1.469, 12.187], [4.049, 0.319, 12.532], [4.268, -2.488, 12.543], [9.328, -3.522, 12.561], [9.101, -0.71, 12.573], [7.377, -3.669, 12.843], [7.141, -0.857, 12.833], [5.448, -3.805, 13.234], [5.225, -1.01, 13.206], [10.023, 0.773, 13.287], [10.224, -2.043, 13.286], [15.292, -3.005, 13.302], [15.07, -0.2, 13.299], [13.322, -3.201, 13.655], [13.098, -0.415, 13.608], [11.344, -3.36, 13.964], [11.125, -0.57, 13.995], [16.051, 1.295, 13.924], [16.272, -1.508, 13.914], [3.17, 0.199, 14.083], [3.406, -2.56, 14.134], [1.26, 0.134, 14.14], [1.489, -2.717, 14.141], [17.464, -2.825, 14.382], [17.243, -0.025, 14.447], [12.886, -5.006, 16.065], [14.783, -0.95, 15.977], [17.195, -2.578, 16.338], [19.693, -4.117, 16.326], [21.839, -2.406, 15.996], [24.027, -3.763, 15.399], [26.394, -5.07, 15.284], [28.229, -0.786, 15.886], [12.631, -2.153, 16.02], [14.943, -3.64, 16.026], [17.398, -5.29, 16.273], [19.505, -1.22, 16.301], [22.052, -5.353, 15.944], [23.8, -0.956, 15.229], [26.13, -2.234, 15.332], [28.417, -3.508, 15.754], [11.024, -1.796, 18.041], [13.407, -3.318, 18.148], [15.843, -4.857, 18.156], [17.921, -0.887, 18.248], [20.404, -2.502, 18.263], [22.764, -3.952, 18.02], [24.617, -2.032, 17.525], [26.862, -3.334, 17.736], [13.661, -6.19, 18.123], [15.607, -2.054, 18.157], [18.149, -3.756, 18.257], [20.239, 0.239, 18.192], [22.477, -0.929, 18.014], [24.953, -5.057, 17.561], [26.668, -0.544, 17.9], [11.175, -4.654, 18.109], [12.555, -5.054, 20.207], [14.494, -1.197, 20.207], [16.875, -2.95, 20.207], [19.256, -4.703, 20.207], [21.195, -0.846, 20.207], [23.576, -2.599, 20.207], [25.957, -4.353, 20.207], [27.896, -0.496, 20.207], [12.334, -2.249, 20.207], [14.715, -4.002, 20.207], [17.096, -5.755, 20.207], [19.035, -1.898, 20.207], [21.416, -3.651, 20.207], [23.356, 0.206, 20.207], [25.736, -1.548, 20.207], [28.117, -3.301, 20.207], [11.144, -1.372, 22.304], [13.524, -3.125, 22.304], [15.905, -4.878, 22.304], [17.845, -1.022, 22.304], [20.226, -2.775, 22.304], [22.606, -4.528, 22.304], [24.546, -0.671, 22.304], [26.927, -2.424, 22.304], [13.745, -5.93, 22.304], [15.685, -2.073, 22.304], [18.065, -3.827, 22.304], [20.005, 0.03, 22.304], [22.386, -1.723, 22.304], [24.766, -3.476, 22.304], [26.706, 0.381, 22.304], [11.364, -4.177, 22.304]]}, "notes_on_the_results": {"known_limit": "There is no Hubbard U, and no spin unless the metal is a magnet, so the oxide's metal ions at the cut face may be poorly described. ", "warnings": ["The first layer's atoms have moved sideways against one another by 0.8 Å in rms, so that layer has turned or rearranged under the rest of the film, and the results are for that structure. In PET-MAD this placing takes 2.01 J/m² to part, against a median of 1.90 for all 16."]}, "run_times": ["search of a film's placings with PET-MAD (152 atoms): 337 s on 16 vCPUs (AMD EPYC).", "r²SCAN+rVV10 relaxation of a slab, 5 runs (64 to 152 atoms): 147 to 893 s each on 16 vCPUs (AMD EPYC, Intel Xeon)."]}